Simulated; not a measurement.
{"formula": "Pd2Cu3Ag", "space_group": "P4/mmm", "property": "electric field gradients and quadrupole couplings", "method": {"name": "r²SCAN", "program": "our DFT code", "known_error": "In our tests on 74 crystals, 83 quadrupole couplings of various elements lay typically 10% from the measured ones, and within 25% four times in five, though small ones can be far off."}, "notes": ["The gradients are for atoms at rest. Vzz is the tensor's principal value of largest size. A coupling is the size of eQVzz/h, for the isotope's tabulated quadrupole moment Q (Stone, IAEA, INDC(NDS)-0833, 2021). A site's number counts its element's sites in the structure's order.", "The gradient at Pd is what is left of large parts that cancel. In our repeats of gradients over 0.3 × 10²¹ V/m² that passed our other checks, our DFT code's and VASP's sizes differed by over a quarter at 3 of 36 sites of Pd and 12 of 55 of Pt."], "caution": "Some of these results are doubtful; see the notes after them.", "values": {"sites": {"Pd": {"Vzz_1e21_V_per_m2": 0.77, "asymmetry": 0.0, "isotope": "105Pd", "quadrupole_coupling_size_MHz": 12.3, "highest_NQR_line_MHz": 3.69}, "Cu1": {"Vzz_1e21_V_per_m2": 0.1, "asymmetry": 0.0, "Vzz_axis": "along c (towards a neighbouring Cu)", "isotope": "63Cu", "quadrupole_coupling_size_MHz": 0.528, "highest_NQR_line_MHz": 0.264}, "Cu2": {"Vzz_1e21_V_per_m2": 0.78, "asymmetry": 0.0, "Vzz_axis": "along c", "isotope": "63Cu", "quadrupole_coupling_size_MHz": 4.12, "highest_NQR_line_MHz": 2.06}, "Ag": {"Vzz_1e21_V_per_m2": -3.34, "asymmetry": 0.0}}}, "structure": {"cell": {"a": 3.021, "c": 8.922}, "sites": [["Pd", "2g", 0, 0, 0.164], ["Cu", "1c", 0.5, 0.5, 0], ["Cu", "2h", 0.5, 0.5, 0.3239], ["Ag", "1b", 0, 0, 0.5]], "relaxed_in": "r²SCAN", "starting_structure": "a calculated one from the Alexandria database"}, "ground_state": {"method": "r²SCAN", "program": "our DFT code", "energy_above_hull_meV_per_atom": 34, "magnetic_order": "none"}, "notes_on_the_results": {"notes": ["At Cu1, a coarser mesh of k-points changes the gradient by 13%.", "By Löwdin's projections, Cu1's d orbitals hold 9.78 electrons, and dxy + dx²−y² − (dxz + dyz)/2 − dz² is 0.00, with z along the axis of Vzz; Cu2's d orbitals hold 9.81 electrons, and dxy + dx²−y² − (dxz + dyz)/2 − dz² is 0.00, with z along the axis of Vzz. These counts move charge from anions to cations, so they compare only between sites with like neighbours, and to about 0.03 electron. A positive imbalance makes Vzz more positive, but uneven p orbitals, which aren't counted, often outweigh it.", "At Pd and Ag, a coarser mesh of k-points may change the gradient by up to a quarter, or by 0.04 × 10²¹ V/m² where it is small.", "The remaining notes are on the crystal's structure and ground state.", "The crystal's relaxation moved far from the starting structure."]}, "run_times": {"this_property": ["Our DFT code, r²SCAN single point with electric field gradients (6 atoms, 4,704 k-points): 15 s on 16 vCPUs (AMD EPYC).", "Our DFT code, r²SCAN single point with electric field gradients (6 atoms, 2,250 k-points): 26 s on 4 vCPUs (AMD EPYC).", "Our DFT code, r²SCAN single point (6 atoms, 1,024 k-points): 19 s on 4 vCPUs (AMD EPYC).", "Together these used 7.0 vCPU-minutes."]}}